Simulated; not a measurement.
{"formula": "Gd3Cu4Ge4", "space_group": "Immm", "property": "relaxed structure and formation energy", "method": {"name": "r²SCAN", "program": "dft", "known_error": "On alloys and other crystals with few anions or none in our tests, it missed measured formation enthalpies by 0.05 eV per atom and volumes by 1.5% on average. Its competing phases and elements may have used one too. Put on one zero, their energies agreed within 0.13 meV per atom in nine of ten, but about one magnetic run in fifty ended in another state."}, "notes": ["A learned potential took the relaxation's first steps, and DFT finished it. No distortion of lower symmetry was looked for, except any that an order of spins or orbitals brings, so the crystal may be unstable against one.", "The hull is built from a list of measured and predicted phases of these elements, in the same method. Most of those were relaxed by a learned potential and then loosely by DFT, which in a few left the potential's cell as it was.", "In our tests the cohesive energies of 22 transition metals missed by 0.4 eV per atom on average, and a compound carries its elements' errors in proportion.", "The states at the Fermi level are averaged over about 0.1 eV.", "A label such as Gd1 counts that element's sites, in the structure's order.", "The formation energy is relative to ferromagnetic hcp Gd, fcc Cu and diamond Ge.", "Our list of phases has no other structure of this formula, so none was compared.", "r²SCAN can choose the wrong magnetic order in a metal."], "caution": "Some of these results are doubtful; see the notes after them.", "values": {"formation_energy_eV_per_atom": -0.649, "energy_above_hull_meV_per_atom": 0, "cohesive_energy_eV_per_atom": 4.57, "band_gap_eV": 0.0, "states_at_fermi_level_per_eV_per_atom": 0.21, "unenhanced_sommerfeld_coefficient_mJ_per_K2_per_mol_of_atoms": 0.49, "density_g_per_cm3": 8.6, "volume_Å3_per_atom": 17.83, "magnetic_order": "antiferromagnetic", "kind_of_order_is_decided_in_this_method": false, "net_moment_μB_per_formula_unit": 0.0, "dimensions_of_bonding": 3, "is_polar": false, "nearest_neighbours_Å": {"Cu–Ge": 2.48, "Gd–Ge": 2.95}, "neighbours": {"Gd1": "6 Ge (4 at 2.95 and 2 at 3.03 Å), 8 Cu at 3.39 Å and 4 Gd at 3.80 Å", "Gd2": "6 Ge (2 at 2.99 and 4 at 3.07 Å), 6 Cu (4 at 3.00 and 2 at 3.07 Å) and 3 Gd (1 at 3.69 and 2 at 3.80 Å) [2 more Ge at 3.52 Å]", "Cu": "4 Ge (1 at 2.48, 2 at 2.55 and 1 at 2.64 Å), 1 Cu at 2.48 Å and 5 Gd (2 at 3.00, 1 at 3.07 and 2 at 3.39 Å) [2 more Cu at 3.24 Å]", "Ge1": "2 Cu at 2.48 Å, 1 Ge at 2.51 Å and 6 Gd (2 at 2.95 and 4 at 3.07 Å)", "Ge2": "6 Cu (4 at 2.55 and 2 at 2.64 Å) and 3 Gd (2 at 2.99 and 1 at 3.03 Å) [2 more Gd at 3.52 Å]"}, "lowest_mixture_of_other_formulas": [{"formula": "GdCuGe", "space_group": "P6_3/mmc", "share_of_atoms": 0.545, "formation_energy_eV_per_atom": -0.718, "structure_is_by_analogy": true}, {"formula": "GdCu2Ge2", "space_group": "I4/mmm", "share_of_atoms": 0.455, "formation_energy_eV_per_atom": -0.543, "structure_is_by_analogy": true}], "energy_above_that_mixture_meV_per_atom": -10}, "measured": ["Measured: density 8.2 g/cm³ (Gd6Cu8Ge8 type)."], "structure": {"cell": {"a": 4.225, "b": 6.637, "c": 13.991}, "sites": [["Gd", "2a", 0, 0, 0], ["Gd", "4j", 0.5, 0, 0.3682], ["Cu", "8l", 0, 0.3128, 0.3326], ["Ge", "4h", 0, 0.1889, 0.5], ["Ge", "4i", 0, 0, 0.2165]], "relaxed_in": "r²SCAN", "before_relaxation": {"source": "a calculated one from the Materials Project", "space_group": "Immm", "cell": {"a": 4.226, "b": 6.638, "c": 13.97}, "sites": [["Gd", "2a", 0, 0, 0], ["Gd", "4j", 0.5, 0, 0.3685], ["Cu", "8l", 0, 0.3121, 0.3316], ["Ge", "4h", 0, 0.1904, 0.5], ["Ge", "4i", 0, 0, 0.2167]]}}, "notes_on_the_results": {"notes": ["The relaxed crystal is itself among the listed phases, one from the Materials Project, and the Materials Project or the COD lists a sample in its space group.", "The magnetic order is undecided, since the lowest states are too close to rank with confidence.", "Its electrons could fill whole bands, but these overlap the next by at least 1.68 eV."]}, "run_times": {"relaxation_and_ground_state": ["r²SCAN single point (11 atoms, 48 k-points, spin-polarised): 18 s on 4 vCPUs (AMD EPYC).", "r²SCAN single point, 20 runs (spin-polarised): from 12 s (11 atoms, 324 k-points, light settings) to 56 s (11 atoms, 480 k-points) on 16 vCPUs (AMD EPYC), summing to 10 min.", "r²SCAN relaxation, 2 runs (spin-polarised): 21 s (11 atoms, 192 k-points, 4 steps) and 1.8 min (22 atoms, 240 k-points, 6 steps) on 16 vCPUs (AMD EPYC).", "r²SCAN single point with band energies (22 atoms, 240 k-points, bands at 129 k-points, spin-polarised): 87 s on 16 vCPUs (AMD EPYC).", "Together these used 3.8 vCPU-hours."]}}